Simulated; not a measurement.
{"formula": "AuCrTe4", "space_group": "P2/m", "property": "surface energy and work function", "of": {"face": "(1 0 -1)", "termination": "half a plane of Cr, with Te at 0.48 Å beneath it as cut"}, "method": {"name": "r²SCAN+rVV10 on a slab", "program": "dft", "known_error": "In our r²SCAN tests on four faces of Fe and Ni, work functions were 0.25 to 1.0 eV too low, and Fe's mean surface energy matched measurement; other magnets' are untested."}, "notes": ["The slab was started in the crystal's magnetic order, and no other was tried at the face.", "The surface stress is rough: in our test on one face of a metal, it went from 0.8 to 1.9 N/m with the mesh and the thickness.", "The moments are sizes, for each element's outermost atoms, however deep those lie. Each is within a sphere whose radius is about 0.4 of its atom's shortest bond, so a change in that bond at the face changes the value by that alone.", "The cut leaves half of one plane on each side, and a face that ends in a whole plane can have very different values.", "The cut breaks 8.1 Cr–Te (2.73 to 2.76 Å) bonds per nm², for the two new faces together.", "The slab is bare and stoichiometric. A learned potential (PET-OMat) chose its cut and starting positions, from which r²SCAN+rVV10 relaxed it. A reconstruction may have been missed, and no other thickness was tried.", "The values leave out spin–orbit coupling.", "The remaining notes are on the crystal's structure and ground state.", "r²SCAN+rVV10 can give a metal moments that are too large, or that the real one lacks, and can choose the wrong order."], "caution": "Some of these results are doubtful; see the notes after them.", "structure": {"cell": {"a": 5.534, "b": 4.027, "c": 7.456, "beta": 91.05}, "sites": [["Au", "1a", 0, 0, 0], ["Cr", "1f", 0, 0.5, 0.5], ["Te", "2m", 0.2974, 0, 0.3801], ["Te", "2n", 0.2231, 0.5, 0.8299]], "relaxed_in": "r²SCAN+rVV10", "starting_structure": "a calculated one from the Materials Project", "slab": {"atoms": 48, "thickness_A": 17.9, "surface_cell": {"a": 8.05, "b": 9.2, "gamma": 90.0}}}, "values": {"surface_energy_J_per_m2": 0.55, "work_function_eV": 5.01, "tensile_surface_stress_averaged_over_directions_N_per_m": -0.2, "outer_atoms_move_out_from_slab_middle_A": {"Cr": -2.57}, "moment_within_spheres_of_topmost_atoms_μB": {"Cr": 3.03}, "their_moment_within_spheres_in_the_crystal_μB": {"Cr": 3.13}}, "ground_state": {"method": "r²SCAN+rVV10", "program": "dft", "energy_above_hull_meV_per_atom": 0, "magnetic_order": "antiferromagnetic"}, "notes_on_the_results": {"notes": ["Relaxing forms new Cr–Te bonds of 2.71 Å in place of severed ones.", "It moves Cr atoms by up to 2.7 Å, so the values are of a face that has rearranged, and may no longer end as it was cut.", "Another cut of this face gives 0.57 J/m².", "The remaining notes are on the crystal's structure and ground state.", "The ground state's bands, in r²SCAN+rVV10, touch or overlap only slightly, and that functional can close a real gap.", "Spin–orbit coupling takes the ground state's density of states at the Fermi level from 0.07 to 0.09 per eV per atom."]}, "run_times": {"this_property": ["The learned potential PET-OMat, first guess at the structure, which DFT may not use (12 atoms): 6 s on 4 vCPUs (AMD EPYC).", "The learned potential PET-OMat, screening and relaxations of candidate slabs, 3 runs (at most 96 atoms): from 69 s (1 face) to 5.2 min (13 faces) on 16 vCPUs (AMD EPYC), summing to 7.5 min.", "r²SCAN+rVV10 relaxation in a fixed cell, 4 runs (spin-polarised, cell with vacuum): from 92 s (24 atoms, 27 k-points, 6 steps) to 8.5 min (48 atoms, 20 k-points, 7 steps) on 16 vCPUs (AMD EPYC), summing to 16 min.", "r²SCAN+rVV10 single point, 7 runs (spin-polarised): from 61 s (12 atoms, 630 k-points) to 6.7 min (48 atoms, 42 k-points, cell with vacuum) on 16 vCPUs (AMD EPYC), summing to 18 min.", "Together these used 11 vCPU-hours.", "These runs were for 4 cuts of its faces together."]}}